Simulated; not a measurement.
{"formula": "C24H20Cl2N4", "space_group": "P-1", "property": "orbital make-up of the electronic states", "method": {"name": "r²SCAN+rVV10, with Löwdin's projections of the states", "program": "our DFT code", "known_error": "In our tests on 61 crystals, our DFT code and VASP agreed within 0.05 eV on a centre and 1 point on a share nine times in ten, but another choice of orbitals often changes a share by 10 to 60% of itself, and typically moves a centre by 0.1 eV, or by 0.3 for an early metal's d and 0.7 for a metal's p."}, "notes": ["Our DFT code projects the states on free atoms' orbitals, made orthogonal by Löwdin's method, and our own script averages over energy, so counts and shares are approximate.", "A shell's centre is the mean energy of the middle 80% of its filled states, over all its element's atoms, and its marks are the means around their 10% and 90% points. Its count includes its share of the bonds, so a formally empty shell has one too.", "What a shell has below the lowest energy that is counted, as in the 2s bands of N, O and F, is left out, so its count can be short.", "Energies are from the valence-band top, and states are counted down to −12 eV. A shell may have gaps between its marks, so its centre is a mean and needn't be a level. Weight in a distant band can pull a mark far out, and the centre too.", "The shares of the highest filled and the lowest empty state are means over any states that are degenerate with them. Those within 0.3 eV can differ, since a flatter band nearby can outweigh that state.", "The rest of the states lies in shells that aren't named, such as most elements' outer s, or in no orbital, as between the atoms.", "The remaining notes are on the crystal's structure and ground state.", "In a crystal of molecules, the gap in r²SCAN+rVV10 was typically 35 to 45% narrower than by G₀W₀ in our tests."], "structure": {"cell": {"a": 4.2, "b": 7.043, "c": 16.862, "alpha": 84.42, "beta": 85.28, "gamma": 76.84}, "sites": [["C", "2i", 0.0316, 0.2781, 0.329], ["C", "2i", 0.0251, 0.8941, 0.6995], ["C", "2i", 0.1156, 0.5471, 0.7107], ["C", "2i", 0.1913, 0.8113, 0.0725], ["C", "2i", 0.23, 0.2725, 0.3969], ["C", "2i", 0.3021, 0.5444, 0.7763], ["C", "2i", 0.3409, 0.4421, 0.0933], ["C", "2i", 0.3302, 0.728, 0.8004], ["C", "2i", 0.3628, 0.6259, 0.1168], ["C", "2i", 0.446, 0.4062, 0.4953], ["C", "2i", 0.4583, 0.3696, 0.8187], ["C", "2i", 0.489, 0.2694, 0.1333], ["H", "2i", -0.0106, 0.2161, 0.9653], ["H", "2i", 0.083, 0.4112, 0.691], ["H", "2i", 0.1977, 0.4388, 0.0429], ["H", "2i", 0.0673, 0.9181, 0.1142], ["H", "2i", 0.3649, 0.8774, 0.0334], ["H", "2i", 0.2887, 0.3748, 0.5479], ["H", "2i", 0.3519, 0.127, 0.4222], ["H", "2i", 0.3399, 0.7168, 0.5072], ["H", "2i", 0.4355, 0.2312, 0.7989], ["H", "2i", 0.4651, 0.1292, 0.116], ["N", "2i", 0.1919, 0.9006, 0.7604], ["N", "2i", 0.2575, 0.4282, 0.4255], ["Cl", "2i", 0.1306, 0.88, 0.3516]], "relaxed_in": "r²SCAN+rVV10", "starting_structure": "a measured one from the Crystallography Open Database"}, "values": {"filled_shells": {"C 2p": {"electrons_per_atom": 2.7, "centre_eV": -4.95, "lower_mark_eV": -9.2, "upper_mark_eV": -1.2}, "H 1s": {"electrons_per_atom": 0.7, "centre_eV": -5.41, "lower_mark_eV": -9.5, "upper_mark_eV": -2.1}, "N 2p": {"electrons_per_atom": 3.5, "centre_eV": -3.28, "lower_mark_eV": -8.4, "upper_mark_eV": -0.5}, "Cl 3p": {"electrons_per_atom": 5.0, "centre_eV": -3.18, "lower_mark_eV": -6.5, "upper_mark_eV": -1.6}}, "shares_within_0.3_eV_of_the_valence_band_top_percent": {"C 2p": 66, "N 2p": 27, "H 1s": 4, "Cl 3p": 2, "the rest": 2}, "shares_within_0.3_eV_of_the_conduction_band_bottom_percent": {"C 2p": 74, "N 2p": 20, "H 1s": 2, "Cl 3p": 1, "the rest": 4}, "shares_of_the_highest_filled_state_percent": {"C 2p": 65, "N 2p": 26, "H 1s": 4, "Cl 3p": 3, "the rest": 1}, "shares_of_the_lowest_empty_state_percent": {"C 2p": 75, "N 2p": 18, "H 1s": 2, "Cl 3p": 1, "the rest": 4}}, "ground_state": {"method": "r²SCAN+rVV10", "program": "our DFT code", "energy_above_hull_meV_per_atom": 251, "magnetic_order": "none"}, "notes_on_the_results": {"notes": ["The remaining notes are on the crystal's structure and ground state.", "Its volume ends 8% smaller than in the measured structure from which it began. The calculation leaves out thermal and zero-point expansion."]}, "run_times": {"this_property": ["Our DFT code, r²SCAN+rVV10 single point with density of states (50 atoms, 72 k-points, 448-point k-mesh for the density of states): 1.7 min on 16 vCPUs (AMD EPYC)."]}}